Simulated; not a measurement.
{"formula": "Nd6Si4S17", "space_group": "P-1", "property": "elastic stiffness", "method": {"name": "r²SCAN, from the stresses under strains of about 1% with the atoms relaxed, at 0 K", "program": "our DFT code", "known_error": "In our tests of r²SCAN on semiconductors and insulators without moments, the bulk modulus was typically 6% from the measured one (167 crystals), and the shear modulus 4%, mostly too high (57)."}, "notes": ["The constants are the independent ones, in Voigt's notation, with x along a and y in the plane of a and b.", "The first three moduli are a polycrystal's, as Hill's means of Reuss's and Voigt's bounds, and they give the sound speeds and the Debye temperature. The hydrostatic bulk modulus is a single crystal's, in the limit of zero pressure. The minimum conductivity is Cahill's estimate of what vibrations alone would carry in the same solid fully disordered, at high temperature, and isn't the crystal's.", "An elastically stable crystal can still have unstable vibrations.", "With 4f held in the core, any softening from those electrons' order or their response to a strain is left out. In our tests on 19 such crystals of trivalent lanthanides, eight of them elements, the bulk modulus was typically 4% from the measured one.", "The remaining notes are on the crystal's structure and ground state.", "Nd is calculated as trivalent, with its 4f electrons held in the core, so their moment and levels are left out. Its PAW file is pslibrary's, regenerated with an added f projector that was set by agreement with VASP.", "The gap in r²SCAN is usually too narrow, but the 4f levels that are left out, above all Pr's and Tb's, can really lie inside a wide gap, and make the real one narrower still."], "structure": {"cell": {"a": 8.988, "b": 9.967, "c": 14.271, "alpha": 82, "beta": 87.27, "gamma": 89.18}, "sites": [["Nd", "2i", 0.0153, 0.2665, 0.4635], ["Nd", "2i", 0.0861, 0.5799, 0.1657], ["Nd", "2i", 0.1054, 0.8848, 0.8154], ["Nd", "2i", 0.3348, 0.9108, 0.3424], ["Nd", "2i", 0.366, 0.5624, 0.6766], ["Nd", "2i", 0.4486, 0.2381, 0.0018], ["Si", "2i", 0.232, 0.9388, 0.0992], ["Si", "2i", 0.2497, 0.0006, 0.5837], ["Si", "2i", 0.2497, 0.5597, 0.9229], ["Si", "2i", 0.278, 0.5565, 0.3931], ["S", "2i", 0.011, 0.8737, 0.1152], ["S", "2i", 0.0158, 0.9942, 0.6219], ["S", "2i", 0.0409, 0.6491, 0.9518], ["S", "2i", 0.0643, 0.6431, 0.72], ["S", "2i", 0.1102, 0.7007, 0.3439], ["S", "2i", 0.1851, 0.4794, 0.5303], ["S", "2i", 0.2494, 0.1144, 0.1682], ["S", "2i", 0.2553, 0.3838, 0.852], ["S", "2i", 0.2986, 0.8078, 0.5417], ["S", "2i", 0.3093, 0.4132, 0.2995], ["S", "2i", 0.3053, 0.1339, 0.4606], ["S", "2i", 0.3204, 0.9824, 0.9569], ["S", "2i", 0.3406, 0.5007, 0.0565], ["S", "2i", 0.3541, 0.032, 0.7069], ["S", "2i", 0.3693, 0.7826, 0.1661], ["S", "2i", 0.3806, 0.7121, 0.8386], ["S", "2i", 0.484, 0.653, 0.3985]], "relaxed_in": "r²SCAN", "starting_structure": "a calculated one from the Materials Project"}, "values": {"bulk_modulus_GPa": 51.7, "shear_modulus_GPa": 18.8, "young_modulus_GPa": 50.2, "poisson_ratio": 0.34, "elastically_stable": true, "elastic_constants_GPa": {"C11": 73.7, "C12": 41.0, "C13": 34.3, "C22": 77.7, "C23": 41.3, "C33": 84.5, "C44": 24.2, "C55": 15.4, "C66": 24.9, "C14": -3.9, "C15": 6.8, "C16": -2.3, "C24": 2.7, "C25": -9.0, "C26": -4.1, "C34": 3.8, "C35": -1.6, "C36": -4.7, "C45": -1.9, "C46": -2.1, "C56": 4.8}, "density_g_per_cm3": 4.0, "hydrostatic_bulk_modulus_GPa": 51.3, "bulk_modulus_bounds_GPa": [51.3, 52.1], "shear_modulus_bounds_GPa": [16.7, 20.9], "universal_anisotropy_index": 1.3, "bulk_over_shear_modulus": 2.76, "young_moduli_along_x_y_z_GPa": [39.9, 38.5, 58.7], "linear_compressibilities_along_x_y_z_per_TPa": [7.68, 5.7, 6.09], "longitudinal_sound_speed_km_per_s": 4.38, "transverse_sound_speed_km_per_s": 2.17, "mean_sound_speed_km_per_s": 2.43, "debye_temperature_K": 253, "minimum_lattice_thermal_conductivity_W_per_m_K": 0.59}, "measured": ["Measured: density 4.104 g/cm³ (triclinic, calculated from X-ray cell)."], "ground_state": {"method": "r²SCAN", "program": "our DFT code", "energy_above_hull_meV_per_atom": 9, "magnetic_order_without_4f_moments": "none"}, "run_times": {"this_property": ["Our DFT code, r²SCAN relaxation in a fixed cell for the elastic constants, 13 runs (54 atoms, 18 k-points): from 46 s (5 steps) to 2.6 min (6 steps) on 16 vCPUs, summing to 18 min."]}}